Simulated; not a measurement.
{"title": "Selective deposition: binding and first reactions of HfCp(NMe₂)₃ [(cyclopentadienyl)tris(dimethylamido)hafnium] on bare TiC(100)", "notation": "A star marks what is bound to the surface. Cp is cyclopentadienyl and NMe₂ is dimethylamido.", "series": [{"series": "Selective deposition: HfCp(NMe₂)₃ [(cyclopentadienyl)tris(dimethylamido)hafnium] on each surface", "what_changes": "the surface"}, {"series": "Selective deposition: each precursor on bare TiC(100)", "what_changes": "the precursor"}], "method": {"slab": "The slab was cut from the bulk crystal, with 4 atomic layers. The lowest 2 are held at the bulk's places. For this record DFT relaxed all but the 52 held atoms of the slab's 104 (Ti₅₂C₅₂), in a periodic cell of 11.02 by 11.02 Å at 90° (1.21 nm²) that is 27.5 Å high.", "dft": "Plane-wave PAW DFT, with a cutoff of 510 eV (around which the plane waves fade out), a 3×3 mesh of k-points centred on Γ, Gaussian smearing of 0.2 eV and a dipole correction. Each gas is one molecule in a box, at the same cutoff. Structures were converged on r²SCAN+rVV10's own forces, to 0.03 eV/Å unless a doubt says otherwise, by our optimiser, in which a learned potential only chooses the next point. Each energy is then a single point with a search for lower electronic states, magnetic ones included. The values in optB88-vdW, rev-vdW-DF2 and RPBE are such single points on r²SCAN+rVV10's structures, and not those methods' own minima or saddles. RPBE has no dispersion term, so can put a state that dispersion binds, as it does a large adsorbed molecule, far too high.", "search_for_poses": "Poses of the whole molecule were proposed by the learned potential PET-MAD-S 1.6.0 and another learned potential, from 240 starts and by brief heating. DFT relaxed 7 of the lowest. The bound state is the lowest that stayed whole, of those and of the reactions' own starts, and a lower one may exist.", "search_for_reactions": "The sorts of reaction were chosen by rule, from the molecule's groups and the face's sites. Each was searched with the potential PET-MAD (PET-MAD-S 1.6, learned from r²SCAN without spin), with D3(BJ) added, from many docked starts at a few sites of each kind and from the lowest poses, by climbing from half-made bonds and by driving them. DFT followed the likeliest paths of the likeliest sorts, going by their tops and by how firmly their products are held. A product is its own path's, and a lower one may lie at another site. A saddle has a negative curvature in DFT, and was followed down on both sides. No barrier was searched for between the gas, the bound state and a path's own start. A lower path, or another reaction altogether, may exist.", "warnings": "The optimiser's points go through the program's interface for dynamics, which can warn of a trajectory's energy whenever the search jumps to an unrelated structure. A real change of electronic state at a given structure shows against its single point, and is then listed as a doubt.", "states": "All of these are r²SCAN+rVV10's, unless a key names another method. An atom's number is its place in the cell, and a bonded neighbour is any atom within about 1.3 times the sum of the covalent radii, which at a saddle can be a mere contact. Energies count from the surface before the step, with any arriving gas far away. An imaginary wavenumber is from DFT's curvature along a direction that the optimiser's model gave, so its size is a lower limit. Atoms' moments are Hirshfeld's. Where a molecule has no bound empty level, its LUMO is a state of its box. A d band's centre is taken from 10 eV below the Fermi level to 5 eV above. The dipole is the whole cell's, and is positive where its positive end is on top. Lists of vibrations hold the other atoms still, and so can give a smaller imaginary one. Positions are those of the molecule and the atoms that hold it, with the vacuum along +z."}, "known_errors": ["This method's transition states missed our check against measurements: r²SCAN+rVV10 put 18 of 19, mostly of small molecules on silicon and metals, lower against the gas than experiments do, and was off by 0.38 eV on average (76% of their mean size, or 3.7 decades in a rate at 250 °C), and rev-vdW-DF2 by 0.30 eV (59%). A second check judged r²SCAN+rVV10's mean errors by pass marks that we fixed beforehand. Its measurements are mostly of small molecules, and its desorptions mostly of weakly bound ones, near 200 K. The 55 free-energy barriers to desorption from metals were 22% off, mostly too high, which passes, but is no better than guessing one value for all (rev-vdW-DF2 was 30% off, mostly too low, and misses). Without Au and Ag r²SCAN+rVV10's error is 32%, which would miss. The 31 on bare oxides and graphite were 18% off, which passes (rev-vdW-DF2 was 29% off, and misses). The 20 prefactors of desorption were 1.5 decades off, mostly too high, which only just passes, but is no better than guessing one value for all. The 16 free-energy barriers to a first reaction on metals were 26% off, mostly too low, which misses (rev-vdW-DF2 was 26% off, mostly too low, and misses). The 14 free-energy barriers to a layer's decomposition on metals were 51% off, mostly too high, which misses, and is no better than guessing one value for all (rev-vdW-DF2 was 50% off, and misses). The worst was four times too high, in a perfect layer that left its fragments no free site, and 3 more layers gave no value. The 10 chances that a precursor reacts at a collision were 4.2 decades off, too high in 8, which misses, and is no better than guessing one value for all (rev-vdW-DF2 was 4.0 decades off, too high in 8, and misses). About half of those references are our estimates from the dose that saturates a face, whereas the calculation is for its best site. The 12 chances that H₂ or CH₄ reacts at a collision with a metal were 1.6 decades off, too high in 12, which passes (rev-vdW-DF2 was 1.0 decades off, too high in 10, and passes). The 43 full layers' densities were 27% off, which misses. On metals the outcome was right for 42 of 43 molecules that react on heating, and 18 of 27 that leave whole, which misses. Another 5 of its slowest cases hadn't ended. No rate was checked for a precursor of Mo, Ru or Hf, on a native oxide, or for any precursor on a layer.", "In r²SCAN+rVV10, 39 bound states moved by 0.02 eV on average (1% of the binding), and by 0.2 eV at most. The tops of 34 fastest reactions moved by 0.11 eV (11% of the barrier): four were lower by 0.1 to 0.5 eV, and three were higher, the worst by 0.8 and 1.2 eV. Once a slower reaction's top fell by 0.5 eV, which made it the fastest. Both searches share their potentials and their rules for sites, so they can miss the same path.", "Outside the rates, energies are electronic ones, extrapolated to no smearing, with no zero-point, thermal or entropy terms and no spin–orbit coupling. They hold for this slab and coverage, and the slab's size wasn't varied for this case.", "The face is one ideal slab, without steps, defects or impurities other than any that its description names, and it carries one such molecule in each cell.", "These are calculated steps on ideal slabs, and no forecast of whether or where a film grows, even where the methods agree. A rule that we built on such steps called 22 of 50 published cases of selective deposition rightly (44%), where always saying “no selectivity” gets 25."], "binding": {"value": {"quantity": "adsorption energy, which is negative where it binds. With its sign turned it's the barrier to desorption, if none lies in the way of adsorption", "eV": {"r²SCAN+rVV10": -1.64, "optB88-vdW": -1.61, "rev-vdW-DF2": -1.36, "RPBE": 1.77}, "agreement": "The slab's 3 methods with dispersion agree on the sign, and span 0.28 eV, or 17% of r²SCAN+rVV10's value. RPBE, without dispersion, has the opposite sign to r²SCAN+rVV10."}, "relaxed_poses_above_the_lowest_in_r²SCAN+rVV10_eV": "0.00, 0.00, 0.00, 0.09, 0.25, 0.48, 0.55. These are the relaxations' own energies, before any search for a lower magnetic state.", "held_by": "1 bond between its Hf and the face's C and 3 bonds between its N and the face's Ti", "shortest_distances_Å": {"its Hf to the face's C": 2.48, "its N to the face's Ti": 2.3}, "its_most_stretched_bond": "Hf–N, by 12%", "states": {"the surface alone": {"bonded_neighbours_Å": {"Ti80": "C67 2.08, C93 2.16, C92 2.16, C94 2.16, C102 2.16", "C93": "Ti80 2.16, Ti86 2.16, Ti85 2.16, Ti84 2.16, Ti59 2.20"}, "bader_charges_e": {"Ti80": 1.78, "C93": -1.74}, "work_function_eV": 4.5, "d_band_centres_from_the_fermi_level_eV": {"Ti80": 1.31}, "dipole_e_Å": -0.26}, "the free molecule": {"bonded_neighbours_Å": {"Hf105": "N135 2.04, N117 2.04, N126 2.05, C109 2.51, C108 2.53, C110 2.54, C106 2.56, C107 2.56", "N135": "C134 1.45, C136 1.45, Hf105 2.04"}, "bader_charges_e": {"Hf105": 2.35, "N135": -1.25}, "homo_lumo_gap_eV": {"r²SCAN+rVV10": 3.83}}, "the bound molecule": {"bonded_neighbours_Å": {"Ti80": "C93 2.17, C102 2.17, C94 2.18, C92 2.18, C67 2.25, N135 2.30", "C93": "Ti85 2.17, Ti80 2.17, Ti84 2.22, Ti86 2.24, Ti59 2.47, Hf105 2.48", "Hf105": "N117 2.12, N126 2.27, N135 2.27, C93 2.48, C109 2.59, C108 2.65, C110 2.66, C106 2.69, C107 2.69", "N135": "C134 1.47, C136 1.47, Hf105 2.27, Ti80 2.30"}, "bader_charges_e": {"Ti80": 1.85, "C93": -1.89, "Hf105": 2.35, "N135": -1.24, "sum over the atoms from the gas": -0.15}, "work_function_eV": 3.66, "dipole_e_Å": 0.31}}, "vibrations": {"method": "r²SCAN+rVV10, harmonic, with imaginary wavenumbers written as negative", "moving_atoms": "C12H23HfN3", "zero_point_energy_less_the_reactants_eV": 0.15, "wavenumbers_per_cm": [3275, 3273, 3240, 3226, 3210, 3167, 3165, 3072, 3069, 3053, 3050, 3035, 3034, 3010, 3008, 3007, 3007, 2980, 2979, 2937, 2935, 2913, 2908, 1525, 1513, 1491, 1491, 1485, 1483, 1479, 1477, 1462, 1459, 1456, 1449, 1449, 1441, 1432, 1430, 1424, 1418, 1416, 1411, 1411, 1389, 1291, 1243, 1214, 1214, 1172, 1142, 1141, 1123, 1113, 1110, 1107, 1097, 1096, 1084, 1083, 1063, 1043, 1043, 1039, 1030, 1029, 933, 928, 927, 906, 901, 865, 865, 825, 824, 794, 614, 612, 586, 538, 503, 493, 489, 478, 460, 456, 418, 368, 367, 357, 356, 325, 323, 295, 295, 277, 274, 257, 247, 237, 220, 213, 211, 206, 183, 165, 156, 151, 144, 136, 118, 97, 77, 73, 57, 55, 36]}, "positions_Å": "Ti59 13.14 11.42 10.32; C67 11.03 11.02 10.34; Ti80 11.01 11.02 12.58; Ti84 13.57 9.26 12.50; Ti85 15.25 11.87 12.58; Ti86 12.71 13.59 12.39; C92 11.42 8.88 12.51; C93 13.14 11.42 12.79; C94 10.59 13.16 12.46; C102 8.88 10.60 12.50; Hf105 13.24 10.92 15.22; C106 12.72 9.92 17.67; C107 14.11 10.20 17.67; C108 14.26 11.59 17.57; C109 12.99 12.19 17.47; C110 12.04 11.14 17.58; H111 12.25 8.96 17.77; H112 14.91 9.48 17.77; H113 15.20 12.11 17.62; H114 12.78 13.24 17.42; H115 10.98 11.27 17.63; C116 14.95 8.32 15.26; N117 13.65 8.87 14.85; C118 12.66 7.86 15.26; H119 14.94 8.05 16.32; H120 15.13 7.38 14.71; H121 15.76 9.00 15.06; H122 12.76 7.62 16.32; H123 11.64 8.18 15.06; H124 12.85 6.93 14.71; C125 15.11 13.43 15.32; N126 15.19 12.04 14.88; C127 16.46 11.51 15.38; H128 14.15 13.89 15.05; H129 15.24 13.53 16.41; H130 15.88 14.05 14.85; H131 16.47 11.34 16.47; H132 16.71 10.56 14.90; H133 17.27 12.21 15.14; C134 10.55 12.53 15.33; N135 11.01 11.21 14.88; C136 10.04 10.23 15.39; H137 9.60 12.80 14.85; H138 10.39 12.57 16.41; H139 11.26 13.32 15.05; H140 10.09 10.07 16.47; H141 10.17 9.26 14.90; H142 9.02 10.56 15.14"}, "reactions": [{"sort": "scission of its Hf–NMe₂ bond", "equation": "HfCp(NMe₂)₃ → Hf(C₅H₅)(NMe₂)₂* + NMe₂*", "reacting_bonds": {"where_the_path's_search_began": "with the molecule's Hf brought to a C atom bonded to five Ti, and its N to a Ti atom bonded to five C and eight Ti", "bonds_to_break": ["Hf105–N126"], "pairs_that_the_search_drew_together": ["Hf105–C93", "N126–Ti85"]}, "outcome": "One saddle was found on the path.", "doubts": ["Some of these results are doubtful; see the notes after them."], "values": [{"quantity": "barrier, from the bound molecule to the highest saddle", "eV": {"r²SCAN+rVV10": 0.45, "optB88-vdW": 0.47, "rev-vdW-DF2": 0.39, "RPBE": 0.68}, "agreement": "The slab's 3 methods with dispersion span 0.08 eV, or 18% of r²SCAN+rVV10's value."}, {"quantity": "energy of the highest saddle, from the reactants apart", "eV": {"r²SCAN+rVV10": -1.2, "optB88-vdW": -1.14, "rev-vdW-DF2": -0.96, "RPBE": 2.45}, "agreement": "The slab's 3 methods with dispersion agree on the sign, and span 0.24 eV, or 20% of r²SCAN+rVV10's value. RPBE, without dispersion, has the opposite sign to r²SCAN+rVV10."}, {"quantity": "reaction energy with all the products on the surface, from the reactants apart", "eV": {"r²SCAN+rVV10": -2.02, "optB88-vdW": -1.84, "rev-vdW-DF2": -1.72, "RPBE": 1.77}, "agreement": "The slab's 3 methods with dispersion agree on the sign, and span 0.30 eV, or 15% of r²SCAN+rVV10's value. RPBE, without dispersion, has the opposite sign to r²SCAN+rVV10."}], "notes": ["Where two minima follow each other on the path, the saddle between them wasn't located. They can differ in conformation or in bonding."], "states": [{"state": "the path's start", "is": "a minimum", "energy_eV": -1.42, "lengths_Å": {"Hf105–N126": 2.5, "Hf105–C93": 2.34, "N126–Ti85": 2.19}, "bonded_neighbours_Å": {"Ti85": "C98 2.17, C97 2.19, C99 2.19, C93 2.19, C72 2.26, N126 2.19", "C93": "Ti85 2.19, Ti80 2.19, Ti86 2.23, Ti84 2.25, Ti59 2.51, Hf105 2.34", "Hf105": "N117 2.12, N135 2.33, N126 2.50, C93 2.34, C108 2.58, C107 2.62, C109 2.63, C106 2.68, C110 2.68", "N126": "C125 1.47, C127 1.47, Ti85 2.19, Hf105 2.50"}, "bader_charges_e": {"Ti85": 1.86, "C93": -1.94, "Hf105": 2.33, "N126": -1.22, "sum over the atoms from the gas": -0.16}, "work_function_eV": 3.67, "dipole_e_Å": 0.31, "other_bonds_since_the_reactants": "Ti80–N135 and Ti84–N117 formed"}, {"state": "intermediate 1", "is": "a minimum", "energy_eV": -1.41, "lengths_Å": {"Hf105–N126": 3.11, "Hf105–C93": 2.24, "N126–Ti85": 2.09}, "other_bonds_since_the_reactants": "Ti80–N135 and Ti84–N117 formed"}, {"state": "the saddle", "is": "a saddle", "energy_eV": -1.19, "lengths_Å": {"Hf105–N126": 3.84, "Hf105–C93": 2.2, "N126–Ti85": 2.19}, "imaginary_wavenumber_per_cm": 288, "bonded_neighbours_Å": {"Ti85": "C98 2.18, C97 2.18, C99 2.19, C72 2.21, C93 2.22, N126 2.19", "C93": "Hf105 2.20, Ti86 2.21, Ti85 2.22, Ti84 2.25, Ti80 2.27, Ti59 2.49", "Hf105": "N135 2.11, N117 2.12, C93 2.20, C108 2.50, C109 2.51, C107 2.55, C110 2.59, C106 2.61", "N126": "C127 1.45, C125 1.45, Ti85 2.19"}, "bader_charges_e": {"Ti85": 1.84, "C93": -1.98, "Hf105": 2.23, "N126": -1.02, "sum over the atoms from the gas": 0.01}, "work_function_eV": 3.31, "dipole_e_Å": 0.55, "other_bonds_since_the_reactants": "Ti80–N135 and Ti84–N117 formed"}, {"state": "the path's end", "is": "a minimum", "energy_eV": -2.02, "lengths_Å": {"Hf105–N126": 4.29, "Hf105–C93": 2.18, "N126–Ti85": 2.3}, "bonded_neighbours_Å": {"Ti85": "C72 2.13, C93 2.17, C98 2.18, C99 2.19, C97 2.19, N126 2.30", "C93": "Ti85 2.17, Ti86 2.22, Ti84 2.26, Ti80 2.26, Ti59 2.48, Hf105 2.18", "Hf105": "N135 2.10, N117 2.13, C93 2.18, C108 2.50, C109 2.52, C107 2.55, C110 2.57, C106 2.59", "N126": "C127 1.47, C125 1.48, C98 1.50, Ti85 2.30"}, "bader_charges_e": {"Ti85": 1.78, "C93": -1.98, "Hf105": 2.21, "N126": -1.06, "sum over the atoms from the gas": -0.05}, "work_function_eV": 3.04, "dipole_e_Å": 0.72, "other_bonds_since_the_reactants": "Ti80–N135, Ti84–N117 and C98–N126 formed"}], "vibrations_at_its_top": {"method": "r²SCAN+rVV10, harmonic, with imaginary wavenumbers written as negative", "moving_atoms": "C13H23HfN3Ti", "zero_point_energy_less_the_reactants_eV": 0.11, "wavenumbers_per_cm": [3290, 3242, 3231, 3220, 3210, 3205, 3163, 3158, 3065, 3048, 3016, 3011, 3011, 2982, 2981, 2976, 2973, 2944, 2940, 2929, 2926, 2921, 2915, 1536, 1526, 1514, 1506, 1491, 1486, 1478, 1471, 1467, 1467, 1461, 1459, 1444, 1444, 1434, 1424, 1412, 1404, 1397, 1395, 1392, 1389, 1282, 1243, 1238, 1206, 1157, 1147, 1138, 1132, 1125, 1119, 1111, 1096, 1091, 1082, 1079, 1068, 1047, 1047, 1042, 1031, 1019, 943, 930, 924, 918, 896, 864, 861, 820, 802, 794, 628, 622, 597, 570, 540, 525, 518, 515, 491, 489, 455, 437, 429, 399, 380, 376, 347, 322, 319, 310, 294, 290, 284, 273, 269, 262, 245, 238, 231, 221, 215, 212, 200, 191, 188, 176, 159, 122, 120, 115, 103, 101, 90, 72, 61, 39, -283]}, "positions_Å": {"the saddle": "Ti59 2.12 0.41 10.31; C72 4.23 0.84 10.35; Ti80 -0.08 -0.01 12.47; Ti84 2.55 -1.76 12.52; Ti85 4.29 0.85 12.56; Ti86 1.69 2.57 12.42; C93 2.12 0.43 12.80; C97 4.68 -1.29 12.49; C98 6.42 1.29 12.48; C99 3.83 2.99 12.50; Hf105 1.73 0.07 14.93; C106 1.11 1.02 17.28; C107 2.28 0.24 17.42; C108 3.31 0.87 16.69; C109 2.78 2.03 16.08; C110 1.42 2.13 16.46; H111 0.15 0.80 17.72; H112 2.37 -0.67 17.99; H113 4.33 0.52 16.61; H114 3.30 2.73 15.45; H115 0.75 2.92 16.17; C116 3.74 -2.09 15.53; N117 2.40 -1.95 14.96; C118 1.66 -3.14 15.38; H119 3.70 -2.22 16.62; H120 4.25 -2.97 15.11; H121 4.34 -1.22 15.30; H122 1.40 -3.10 16.44; H123 0.74 -3.26 14.80; H124 2.27 -4.03 15.21; C125 5.78 2.29 15.06; N126 5.42 1.03 14.43; C127 6.26 0.01 15.01; H128 5.18 3.12 14.66; H129 5.59 2.26 16.14; H130 6.85 2.52 14.94; H131 6.11 -0.09 16.09; H132 6.06 -0.97 14.57; H133 7.32 0.25 14.89; C134 -1.19 1.19 15.21; N135 -0.37 0.05 14.82; C136 -1.03 -1.14 15.37; H137 -2.16 1.15 14.69; H138 -1.42 1.18 16.29; H139 -0.73 2.14 14.94; H140 -1.03 -1.12 16.47; H141 -0.54 -2.05 15.03; H142 -2.07 -1.18 15.03", "the path's end": "Ti59 2.11 0.41 10.30; C72 4.23 0.84 10.36; Ti80 -0.08 -0.02 12.46; Ti84 2.55 -1.77 12.50; Ti85 4.24 0.85 12.49; Ti86 1.69 2.58 12.41; C93 2.12 0.43 12.78; C97 4.68 -1.30 12.49; C98 6.36 1.27 12.72; C99 3.81 2.99 12.50; Hf105 1.76 0.06 14.89; C106 1.25 1.19 17.17; C107 2.38 0.37 17.34; C108 3.43 0.90 16.55; C109 2.94 2.05 15.88; C110 1.59 2.22 16.27; H111 0.29 1.04 17.64; H112 2.45 -0.51 17.97; H113 4.42 0.50 16.49; H114 3.47 2.68 15.19; H115 0.95 3.03 15.93; C116 3.80 -2.10 15.51; N117 2.45 -1.95 14.96; C118 1.71 -3.14 15.39; H119 3.79 -2.20 16.60; H120 4.27 -3.01 15.10; H121 4.42 -1.26 15.22; H122 1.46 -3.10 16.46; H123 0.79 -3.26 14.82; H124 2.32 -4.03 15.21; C125 6.02 2.37 14.93; N126 5.83 1.15 14.12; C127 6.43 0.03 14.87; H128 5.43 3.20 14.52; H129 5.65 2.21 15.94; H130 7.08 2.66 14.97; H131 6.07 0.02 15.90; H132 6.13 -0.94 14.44; H133 7.52 0.11 14.90; C134 -1.16 1.22 15.23; N135 -0.34 0.08 14.84; C136 -0.97 -1.12 15.41; H137 -2.12 1.20 14.69; H138 -1.40 1.19 16.30; H139 -0.68 2.16 14.98; H140 -1.02 -1.06 16.51; H141 -0.42 -2.02 15.13; H142 -1.98 -1.24 15.02"}, "notes_on_the_results": {"doubts": ["Hf105–N126 parted between the path's start and intermediate 1, where no saddle was located, so the saddles given are those of other parts of the step.", "At the path's start Hf105–N126 parted already. No saddle was located for that, and one may lie higher.", "In the saddle the molecule comes within 1.8 Å of its periodic image, so the values are those of a crowded layer.", "At the saddle none of the step's own bonds is clearly forming or breaking: each is either well beyond a bond's length or little changed by the unstable mode, in which C98 moves most. So it's either a very loose saddle or that of another motion on the way, such as a group's turning. Values that rest on it are this path's, and a better path may lie lower."]}}, {"sort": "scission of one of its C–H bonds", "equation": "HfCp(NMe₂)₃ → C₁₁H₂₂HfN₃* + H*, by C–H scission", "reacting_bonds": {"where_the_path's_search_began": "at a C bonded to two C, one H and one Hf, over one Ti atom", "bonds_to_break": ["C109–H114"], "pairs_that_the_search_drew_together": ["H114–Ti84", "C109–Ti84"]}, "outcome": "Two saddles were found on the path.", "values": [{"quantity": "barrier, from the bound molecule to the highest saddle", "eV": {"r²SCAN+rVV10": 1.19, "optB88-vdW": 1.15, "rev-vdW-DF2": 1.09, "RPBE": 0.83}, "agreement": "The slab's 3 methods with dispersion span 0.10 eV, or 8% of r²SCAN+rVV10's value."}, {"quantity": "energy of the highest saddle, from the reactants apart", "eV": {"r²SCAN+rVV10": -0.45, "optB88-vdW": -0.45, "rev-vdW-DF2": -0.27, "RPBE": 2.6}, "agreement": "The slab's 3 methods with dispersion agree on the sign, and span 0.18 eV, or 40% of r²SCAN+rVV10's value. RPBE, without dispersion, has the opposite sign to r²SCAN+rVV10."}, {"quantity": "reaction energy with all the products on the surface, from the reactants apart", "eV": {"r²SCAN+rVV10": -1.21, "optB88-vdW": -1.19, "rev-vdW-DF2": -0.97, "RPBE": 2.09}, "agreement": "The slab's 3 methods with dispersion agree on the sign, and span 0.24 eV, or 20% of r²SCAN+rVV10's value. RPBE, without dispersion, has the opposite sign to r²SCAN+rVV10."}], "states": [{"state": "saddle 2", "is": "a saddle", "energy_eV": -0.45, "lengths_Å": {"C109–H114": 1.44, "H114–Ti84": 1.9, "C109–Ti84": 2.3}, "imaginary_wavenumber_per_cm": 1183, "bonded_neighbours_Å": {"Ti84": "H114 1.90, C92 2.12, C71 2.17, C93 2.18, C96 2.20, C97 2.20, C109 2.30", "C109": "C110 1.46, C108 1.46, Ti84 2.30, Hf105 2.38", "H114": "Ti84 1.90"}, "bader_charges_e": {"Ti84": 1.8, "C109": -0.67, "H114": 0.18, "sum over the atoms from the gas": -0.25}, "work_function_eV": 4.02, "dipole_e_Å": 0.08, "other_bonds_since_the_reactants": "Ti79–N126, Ti80–N135 and C92–Hf105 formed, and Hf105–C106, Hf105–C107 and Hf105–C108 parted"}, {"state": "the path's end", "is": "a minimum", "energy_eV": -1.21, "lengths_Å": {"C109–H114": 2.56, "H114–Ti84": 2.64, "C109–Ti84": 2.31}, "bonded_neighbours_Å": {"Ti84": "C92 2.11, C93 2.19, C71 2.21, C97 2.21, C96 2.22, C109 2.31", "C109": "C110 1.45, C108 1.45, Hf105 2.27, Ti84 2.31", "H114": "C97 1.12"}, "bader_charges_e": {"Ti84": 1.82, "C109": -0.68, "H114": 0.07, "sum over the atoms from the gas": -0.52}, "work_function_eV": 4.17, "dipole_e_Å": -0.02, "other_bonds_since_the_reactants": "Ti79–N126, Ti80–N135, C92–Hf105 and C97–H114 formed, and Hf105–C106, Hf105–C107, Hf105–C108 and Hf105–C110 parted"}]}, {"sort": "scission of its Hf–C₅H₅ bond", "equation": "HfCp(NMe₂)₃ → Hf(NMe₂)₃* + C₅H₅*", "reacting_bonds": {"where_the_path's_search_began": "with only the ligand brought to a C atom bonded to five Ti", "bonds_to_break": ["Hf105–C106", "Hf105–C107", "Hf105–C108", "Hf105–C109", "Hf105–C110"], "pairs_that_the_search_drew_together": ["C109–C96"]}, "outcome": "One saddle was found on the path. The product has a lower form, which a learned potential found and DFT relaxed, and the way to it wasn't calculated. The reaction energy is that form's.", "doubts": ["Some of these results are doubtful; see the notes after them."], "values": [{"quantity": "barrier, from the bound molecule to the highest saddle", "eV": {"r²SCAN+rVV10": 1.2, "optB88-vdW": 1.04, "rev-vdW-DF2": 1.07, "RPBE": 0.67}, "agreement": "The slab's 3 methods with dispersion span 0.16 eV, or 13% of r²SCAN+rVV10's value."}, {"quantity": "energy of the highest saddle, from the reactants apart", "eV": {"r²SCAN+rVV10": -0.44, "optB88-vdW": -0.57, "rev-vdW-DF2": -0.29, "RPBE": 2.45}, "agreement": "The slab's 3 methods with dispersion agree on the sign, and span 0.28 eV, or 64% of r²SCAN+rVV10's value. RPBE, without dispersion, has the opposite sign to r²SCAN+rVV10."}, {"quantity": "reaction energy with all the products on the surface, from the reactants apart", "eV": {"r²SCAN+rVV10": -1.02, "optB88-vdW": -1.07, "rev-vdW-DF2": -0.82, "RPBE": 2.44}, "agreement": "The slab's 3 methods with dispersion agree on the sign, and span 0.25 eV, or 25% of r²SCAN+rVV10's value. RPBE, without dispersion, has the opposite sign to r²SCAN+rVV10."}], "notes": ["Where two minima follow each other on the path, the saddle between them wasn't located. They can differ in conformation or in bonding."], "states": [{"state": "the saddle", "is": "a saddle", "energy_eV": -0.44, "lengths_Å": {"Hf105–C106": 4.7, "Hf105–C107": 4.6, "Hf105–C108": 3.6, "Hf105–C109": 2.89, "Hf105–C110": 3.78, "C109–C96": 3.75}, "imaginary_wavenumber_per_cm": 34, "bonded_neighbours_Å": {"C96": "Ti87 2.15, Ti83 2.16, Ti62 2.16, Ti88 2.16, Ti84 2.18", "Hf105": "N117 2.02, N135 2.17, N126 2.18, C92 2.19, C116 2.77", "C106": "H111 1.08, C110 1.40, C107 1.41", "C107": "H112 1.08, C108 1.39, C106 1.41", "C108": "H113 1.08, C107 1.39, C109 1.44", "C109": "H114 1.10, C110 1.42, C108 1.44", "C110": "H115 1.08, C106 1.40, C109 1.42"}, "bader_charges_e": {"C96": -1.71, "Hf105": 2.29, "C106": -0.07, "C107": -0.07, "C108": -0.09, "C109": -0.23, "C110": -0.07, "sum over the atoms from the gas": -0.03}, "moments_muB": {"cell": 0.37, "C96": 0.0, "Hf105": 0.0, "C106": 0.11, "C107": -0.01, "C108": 0.08, "C109": 0.06, "C110": 0.01}, "work_function_eV": 4.08, "dipole_e_Å": 0.04, "other_bonds_since_the_reactants": "Ti79–N126, Ti80–N135 and C92–Hf105 formed"}, {"state": "the settled product", "bonded_neighbours_Å": {"C96": "Ti87 2.14, Ti83 2.15, Ti88 2.16, Ti62 2.17, Ti84 2.19", "Hf105": "N117 2.03, N126 2.08, N135 2.15, C92 2.17, C125 2.59, H129 2.32", "C106": "H111 1.08, C110 1.41, C107 1.42", "C107": "H112 1.08, C108 1.41, C106 1.42", "C108": "H113 1.08, C107 1.41, C109 1.41", "C109": "H114 1.08, C108 1.41, C110 1.41", "C110": "H115 1.09, C106 1.41, C109 1.41"}, "bader_charges_e": {"C96": -1.71, "Hf105": 2.25, "C106": -0.14, "C107": -0.1, "C108": -0.11, "C109": -0.12, "C110": -0.14}, "work_function_eV": 3.62, "dipole_e_Å": 0.35}], "notes_on_the_results": {"doubts": ["Hf105–C106, Hf105–C107, Hf105–C108 and Hf105–C110 parted between the path's start and intermediate 1, where no saddle was located, so the saddles given are those of other parts of the step.", "Intermediate 1 lies 0.64 eV above the path's start. No path up to it was converged, so a higher saddle may lie there.", "The single point of the saddle has a force of 0.13 eV/Å, where the run that made its structure had 0.02. That run had no spin, and the single point has moments."]}}], "rates": {"about": "Rates are by transition-state theory, from each named method's energies on r²SCAN+rVV10's structures, with a value for each temperature. The spread is the range of the methods' logarithms. rev-vdW-DF2 and optB88-vdW are close kin, so their agreement shows little. Gases are ideal, with their translation, rigid rotation, symmetry number and spin. Calculated vibrations are r²SCAN+rVV10's harmonic ones, of the whole molecule and of the surface's light atoms that it engages. A small imaginary one counts as real, and any under 50 cm⁻¹ is raised to that. Estimated vibrations come from a rule of ours, which turns a gas's rigid motions into soft vibrations and is fitted to calculated ones, so their prefactors are only typical ones. On 919 calculated states, most of them outside that fit, it misses the free energy's thermal part by 12% on average (about 13-fold in a rate at 280 °C), and by far more with bulky ligands, so it's shifted to match a like calculated state where there is one. Every site is taken to cover 0.2 nm², to match the calculated one, to ignore its neighbours and to trap each molecule that strikes it while it's empty. Desorption follows from that by detailed balance. “At once” marks a constant over kT/h, about 10¹³ s⁻¹, where this theory fails and no spread is given. A reaction's rate is how fast an unreacted site is converted for good, if that were its only reaction. A product can fall back until its by-product leaves, or until a further step uses it up, which is assumed to take a second. Only the time that a site spends unreacted is counted, so a rate can exceed that step's. The rate includes the wait for a molecule, so it can't exceed the collisions, and methods that all reach that limit may still differ on the barrier. Tunnelling, other conformers and a weakly bound molecule's free gliding are left out, so the spread isn't the whole error. These are single steps on an ideal face, and not rates of growth.", "celsius": [150, 250, 350, 450], "gas_pressure_Pa": 10, "log10_collisions_with_a_site_per_second": [4.1, 4.1, 4.0, 4.0], "the_whole_molecule": {"vibrations": "calculated", "entropy_of_adsorption_J_per_mol_K_at_250_C_and_1_bar": -291, "desorption": {"log10_prefactor_per_second_at_250_C": 23.1, "arrhenius_activation_energy_eV_at_250_C": {"r²SCAN+rVV10": 1.5, "rev-vdW-DF2": 1.21, "optB88-vdW": 1.46}, "log10_rate_constant_per_second": {"r²SCAN+rVV10": [5.2, 8.7, 11.0, 12.6], "rev-vdW-DF2": [8.6, 11.4, "at once", "at once"], "optB88-vdW": [5.6, 9.0, 11.2, 12.8], "spread": [3.4, 2.7, null, null]}}, "log10_share_of_sites_taken_if_it_did_not_react": {"r²SCAN+rVV10": [-1.1, -4.6, -6.9, -8.6], "rev-vdW-DF2": [-4.5, -7.3, -9.2, -10.6], "optB88-vdW": [-1.5, -4.9, -7.2, -8.8], "spread": [3.4, 2.7, 2.3, 2.0]}}, "reactions": [{"equation": "HfCp(NMe₂)₃ → Hf(C₅H₅)(NMe₂)₂* + NMe₂*", "note": "By r²SCAN+rVV10 at 150 °C its product mostly falls back, so its rate rests on the assumed further step, and would be higher if that is quicker.", "vibrations": "calculated", "over_its_transition_state_from_the_bound_molecule": {"log10_prefactor_per_second_at_250_C": 12.8, "arrhenius_activation_energy_eV_at_250_C": {"r²SCAN+rVV10": 0.43, "rev-vdW-DF2": 0.38, "optB88-vdW": 0.45}, "log10_rate_constant_per_second": {"r²SCAN+rVV10": [7.6, 8.6, 9.3, 9.8], "rev-vdW-DF2": [8.3, 9.1, 9.7, 10.1], "optB88-vdW": [7.4, 8.4, 9.1, 9.6], "spread": [0.9, 0.7, 0.6, 0.5]}}, "log10_reverse_rate_constant_per_second": {"r²SCAN+rVV10": [4.0, 5.8, 7.0, 7.9], "rev-vdW-DF2": [4.9, 6.5, 7.6, 8.4], "optB88-vdW": [5.6, 7.1, 8.1, 8.8], "spread": [1.6, 1.3, 1.1, 0.9]}, "log10_rate_of_first_reaching_its_product_per_site_per_second": {"r²SCAN+rVV10": [4.1, 3.8, 2.4, 1.2], "rev-vdW-DF2": [3.6, 1.8, 0.5, -0.4], "optB88-vdW": [4.1, 3.4, 1.9, 0.8], "spread": [0.5, 2.0, 1.9, 1.6]}, "log10_rate_per_site_per_second_if_it_were_the_only_reaction": {"r²SCAN+rVV10": [2.5, -1.8, -4.7, -6.7], "rev-vdW-DF2": [-1.1, -4.7, -7.1, -8.8], "optB88-vdW": [0.3, -3.6, -6.2, -8.0], "spread": [3.6, 2.9, 2.4, 2.1]}}, {"equation": "HfCp(NMe₂)₃ → C₁₁H₂₂HfN₃* + H*, by C–H scission", "note": "By r²SCAN+rVV10 at 150 °C its product mostly falls back, so its rate rests on the assumed further step, and would be higher if that is quicker.", "vibrations": "calculated and estimated", "over_its_transition_state_from_the_bound_molecule": {"log10_prefactor_per_second_at_250_C": 12.8, "log10_rate_constant_per_second": {"r²SCAN+rVV10": [-0.5, 2.0, 3.7, 5.0], "rev-vdW-DF2": [0.6, 2.9, 4.5, 5.6], "optB88-vdW": [-0.1, 2.3, 4.0, 5.2], "spread": [1.1, 0.9, 0.8, 0.6]}}, "log10_rate_per_site_per_second_if_it_were_the_only_reaction": {"r²SCAN+rVV10": [-7.2, -9.6, -11.2, -12.4], "rev-vdW-DF2": [-10.1, -12.0, -13.2, -14.1], "optB88-vdW": [-7.4, -9.8, -11.4, -12.5], "spread": [2.9, 2.4, 2.0, 1.7]}}, {"equation": "HfCp(NMe₂)₃ → Hf(NMe₂)₃* + C₅H₅*", "note": "By r²SCAN+rVV10 at 150 °C its product mostly falls back, so its rate rests on the assumed further step, and would be higher if that is quicker.", "vibrations": "calculated and estimated", "over_its_transition_state_from_the_bound_molecule": {"log10_prefactor_per_second_at_250_C": 12.8, "log10_rate_constant_per_second": {"r²SCAN+rVV10": [-1.3, 1.4, 3.2, 4.5], "rev-vdW-DF2": [0.2, 2.6, 4.2, 5.4], "optB88-vdW": [0.6, 2.9, 4.5, 5.6], "spread": [1.9, 1.5, 1.3, 1.1]}}, "log10_rate_per_site_per_second_if_it_were_the_only_reaction": {"r²SCAN+rVV10": [-9.4, -11.4, -12.8, -13.7], "rev-vdW-DF2": [-11.8, -13.4, -14.4, -15.1], "optB88-vdW": [-8.8, -11.0, -12.4, -13.4], "spread": [3.0, 2.4, 2.0, 1.7]}}]}, "run_times": ["placing of the adsorbate's starts, by geometry alone: 8 s on 4 vCPUs (Intel Xeon).", "relaxations with a learned potential, and not DFT, 2 runs (142 atoms): 1 to 45 s each on one shared H100.", "anneals by molecular dynamics, and relaxations with a learned potential, and not DFT, 4 runs (142 atoms): 24 to 80 s each on one shared H100.", "search for poses with the learned potential PET-MAD-S 1.6.0 and D3 (142 atoms): 1,483 s on 16 vCPUs (Intel Xeon).", "r²SCAN+rVV10 relaxation, with the learned potential PET-MAD choosing the steps, 11 runs (104 to 142 atoms): 198 to 976 s each on 16 vCPUs (AMD EPYC, Intel Xeon).", "r²SCAN+rVV10 single point, with a search for lower electronic states, 18 runs (104 to 142 atoms): 611 to 3,240 s each on 16 vCPUs (AMD EPYC, Intel Xeon).", "r²SCAN+rVV10 relaxation of a molecule in the DFT code, with the learned potential PET-MAD choosing the steps (38 atoms): 99 s on 16 vCPUs (AMD EPYC).", "r²SCAN+rVV10 single point of a molecule in the DFT code, with a search for lower electronic states (38 atoms): 65 s on 16 vCPUs (AMD EPYC).", "search for the step's paths with the learned potential PET-MAD and D3(BJ), 3 runs (142 atoms): 3,723 to 9,560 s each on 16 vCPUs (AMD EPYC, Intel Xeon).", "r²SCAN+rVV10 search for saddles and their ends in the DFT code, with the learned potential PET-MAD choosing the steps, 3 runs (142 atoms): 2,065 to 6,586 s each on 32 vCPUs (AMD EPYC, Intel Xeon).", "r²SCAN+rVV10 search for saddles and their ends in the DFT code, with the learned potential PET-MAD choosing the steps, 4 runs (142 atoms): 1,421 to 5,328 s each on 16 vCPUs (AMD EPYC).", "rev-vdW-DF2 single point, with a search for lower electronic states, 3 runs (104 to 142 atoms): 433 to 955 s each on 16 vCPUs (AMD EPYC, Intel Xeon).", "optB88-vdW single point, with a search for lower electronic states, 3 runs (104 to 142 atoms): 550 to 845 s each on 16 vCPUs (Intel Xeon).", "RPBE single point, with a search for lower electronic states, 3 runs (104 to 142 atoms): 336 to 640 s each on 16 vCPUs (AMD EPYC, Intel Xeon).", "rev-vdW-DF2 single point of a molecule in the DFT code, with a search for lower electronic states (38 atoms): 35 s on 16 vCPUs (AMD EPYC).", "optB88-vdW single point of a molecule in the DFT code, with a search for lower electronic states (38 atoms): 25 s on 16 vCPUs (AMD EPYC).", "RPBE single point of a molecule in the DFT code, with a search for lower electronic states (38 atoms): 15 s on 16 vCPUs (AMD EPYC).", "rev-vdW-DF2 single points on 3 structures in the DFT code, with a search for lower electronic states (142 atoms): 982 s on 32 vCPUs (Intel Xeon).", "optB88-vdW single points on 3 structures in the DFT code, with a search for lower electronic states (142 atoms): 2,644 s on 32 vCPUs (Intel Xeon).", "RPBE single points on 3 structures in the DFT code, with a search for lower electronic states (142 atoms): 1,642 s on 32 vCPUs (Intel Xeon).", "rev-vdW-DF2 single points on 3 structures in the DFT code, with a search for lower electronic states (142 atoms): 2,894 s on 16 vCPUs (Intel Xeon).", "optB88-vdW single points on 3 structures in the DFT code, with a search for lower electronic states (142 atoms): 4,800 s on 16 vCPUs (Intel Xeon).", "RPBE single points on 3 structures in the DFT code, with a search for lower electronic states (142 atoms): 1,444 s on 16 vCPUs (AMD EPYC).", "rev-vdW-DF2 single points on 4 structures in the DFT code, with a search for lower electronic states (142 atoms): 1,932 s on 16 vCPUs (AMD EPYC).", "optB88-vdW single points on 4 structures in the DFT code, with a search for lower electronic states (142 atoms): 1,776 s on 16 vCPUs (AMD EPYC).", "RPBE single points on 4 structures in the DFT code, with a search for lower electronic states (142 atoms): 4,743 s on 16 vCPUs (Intel Xeon).", "r²SCAN+rVV10 force constants by finite differences in the DFT code, 13 runs (38 to 142 atoms): 655 to 14,710 s each on 16 vCPUs (AMD EPYC, Intel Xeon)."]}